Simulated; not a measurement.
{"formula": "SnVF2", "space_group": "C2/m", "property": "altermagnetism and spin splitting", "method": {"name": "r²SCAN+U+rVV10 (U = 1 eV on V)", "program": "dft", "known_error": "Its classing of a given order agreed with a second analysis for all 137 antiferromagnets in our tests, so it is as sure as the calculated order and structure."}, "notes": ["In the calculated order, spins are opposed in all of the V–V pairs at 3.17 Å and in none at 3.22 Å. The real crystal's pattern can be another.", "The values leave out spin–orbit coupling.", "The remaining notes are on the crystal's structure and ground state.", "A non-collinear magnetic order, of which none was calculated, may be lower.", "r²SCAN+U+rVV10 can choose the wrong magnetic order, or give one to a crystal that really has none.", "With a U, an order of the d orbitals can distort a crystal far more than it really does."], "caution": "The crystal's structure or ground state is in some doubt; see the notes after the results.", "values": {"is_altermagnet": false, "largest_spin_moment_within_a_sphere_μB": 2.26}, "structure": {"cell": {"a": 5.451, "b": 3.22, "c": 8.767, "beta": 102.74}, "sites": [["Sn", "2a", 0, 0, 0], ["V", "2d", 0, 0.5, 0.5], ["F", "4i", 0.2036, 0, 0.6148]], "relaxed_in": "r²SCAN+U+rVV10 (U = 1 eV on V)", "starting_structure": "a calculated one from the Alexandria database"}, "ground_state": {"method": "r²SCAN+U+rVV10", "program": "dft", "energy_above_hull_meV_per_atom": 268, "magnetic_order": "antiferromagnetic"}, "notes_on_the_results": {"notes": ["It isn't an altermagnet, since a translation takes one spin's atoms to the other's, which makes the two spins' bands the same at every k-point. None of the orders that were searched is one.", "The remaining notes are on the crystal's structure and ground state.", "The crystal's relaxation began in space group R-3m with 4 atoms in the primitive cell, and didn't keep that symmetry.", "The crystal comes out as a metal with its U, which suits insulators: a U favours moments, and an order of charges or orbitals that would open a gap can be missed."]}}